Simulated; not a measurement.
{"formula": "CoVO4", "space_group": "C2/m", "property": "lattice thermal conductivity", "of": {"temperature_K": 600}, "method": {"name": "the phonons' Boltzmann equation with three-phonon, four-phonon and isotope scattering, and wave-like tunnelling between branches, on forces from r²SCAN+U", "program": "The DFT code, phono3py 4.13 and FourPhonon 1.3, with our own scripts for the force constants", "known_error": "In our test of r²SCAN near 300 K on 44 crystals that are bonded in three dimensions, it lay typically 13% above single crystals' measured values and 50% above polycrystals', and one in ten was off by a factor of 2."}, "notes": ["The crystal is taken as perfectly ordered, and any mixing of its elements on one kind of site, as in a solid solution, would usually lower the conductivity, and greatly if their masses differ widely.", "The conductivity is a mean over directions, for the perfect lattice as it is at 0 K, whether or not that survives to this temperature.", "The force constants were fitted to the forces in 118 randomly displaced supercells, with Born charges found by perturbation theory with r²SCAN+U.", "The strongest bonds set the cubic forces' share, which says little of a loosely held atom.", "The carriers' medians are weighted by the heat that each mode carries, and that of the free path needn't be the product of the other two. These medians follow whichever modes still carry the heat, so more scattering can raise them.", "Branches are counted from the lowest at each wavevector.", "The phonons' mesh has 910 wavevectors, and a listed mode's share of the heat is that of all its equivalent wavevectors together. The modes nearest Γ also stand for the longer waves that the mesh misses, so their shares, and those of the lowest frequencies, depend on the mesh.", "Tunnelling between branches is in the conductivity, and is left out of the shares of the heat and of the medians.", "An element's sites are numbered in the order in which the structure lists them.", "Wavevectors q are in the reciprocal axes of the conventional cell.", "The remaining notes are on the crystal's structure and ground state.", "In a compound of low-spin Fe, Co or Ni without moments, the gap in r²SCAN+U can be too wide as well as too narrow."], "values": {"conductivity_W_per_m_K": 9.9, "conductivity_by_axis_W_per_m_K": {"a": 9.5, "b": 13, "c": 7.5}, "isotopically_pure_conductivity_W_per_m_K": 9.9, "conductivity_in_100_nm_grains_W_per_m_K": 7.0, "conductivity_by_axis_within_one_100_nm_grain_W_per_m_K": {"a": 6.5, "b": 9.2, "c": 5.2}, "frequency_below_which_heat_is_carried_in_100_nm_grains_cm-1": {"50%": 135, "90%": 381}, "percent_of_heat_by_the_lowest_three_branches_in_100_nm_grains": 60, "lattice_thermal_diffusivity_mm2_per_s": 2.9, "isochoric_heat_capacity_MJ_per_m3_K": 3.48, "heat_carriers": {"median_free_path_nm": 26, "median_speed_km_per_s": 4.0, "median_lifetime_ps": 5.3, "percent_of_heat_capacity_that_carries_half_the_heat": 0.98}, "frequency_below_which_heat_is_carried_cm-1": {"50%": 99, "90%": 333}, "percent_of_heat_by_frequency_cm-1": {"0 to 50": 21, "50 to 100": 29, "100 to 150": 19, "150 to 200": 9, "200 to 250": 6, "250 to 300": 4, "300 to 350": 3, "350 to 400": 3, "400 to 450": 2, "over 450": 4}, "percent_of_heat_by_branch": {"1": 31, "2": 25, "3": 16, "4": 4, "5": 2, "6": 2, "7 to 36": 19}, "modes_that_carry_the_most_heat": [{"branch": 1, "at": "q = (0, 1/13, 0)", "equivalent_wavevectors": 2, "frequency_cm-1": 25, "speed_km_per_s": 3.7, "lifetime_ps": 150, "percent_of_heat": 3.0}, {"branch": 1, "at": "q = (1/5, 0, 0)", "equivalent_wavevectors": 2, "frequency_cm-1": 24, "speed_km_per_s": 3.9, "lifetime_ps": 150, "percent_of_heat": 2.5}, {"branch": 2, "at": "q = (0, 1/13, 0)", "equivalent_wavevectors": 2, "frequency_cm-1": 29, "speed_km_per_s": 4.2, "lifetime_ps": 90, "percent_of_heat": 2.3}, {"branch": 1, "at": "q = (1/5, 0, −1/7)", "equivalent_wavevectors": 2, "frequency_cm-1": 34, "speed_km_per_s": 4.0, "lifetime_ps": 92, "percent_of_heat": 2.2}, {"branch": 2, "at": "q = (0, 0, 1/7)", "equivalent_wavevectors": 2, "frequency_cm-1": 31, "speed_km_per_s": 3.9, "lifetime_ps": 92, "percent_of_heat": 2.2}, {"branch": 3, "at": "q = (1/5, 0, 0)", "equivalent_wavevectors": 2, "frequency_cm-1": 53, "speed_km_per_s": 8.7, "lifetime_ps": 25, "percent_of_heat": 2.1}, {"branch": 3, "at": "q = (1/5, 1/13, 0)", "equivalent_wavevectors": 4, "frequency_cm-1": 76, "speed_km_per_s": 8.2, "lifetime_ps": 9.2, "percent_of_heat": 1.5}, {"branch": 3, "at": "q = (1/5, 1/13, −1/7)", "equivalent_wavevectors": 4, "frequency_cm-1": 87, "speed_km_per_s": 8.0, "lifetime_ps": 9.3, "percent_of_heat": 1.5}], "heat_capacity_weighted_anharmonic_linewidth_percent_of_frequency": 2.3, "cubic_forces_at_classical_thermal_displacements_percent_of_harmonic": 18, "four_phonon_percent_of_heat_carrying_phonons_scattering": 9, "tunnelling_percent_of_conductivity": 6}, "structure": {"cell": {"a": 11.616, "b": 3.671, "c": 6.273, "beta": 107.87}, "sites": [["Co", "4i", 0.2071, 0, 0.3221], ["V", "4i", 0.1023, 0, 0.7349], ["O", "4i", 0.0506, 0, 0.3465], ["O", "4i", 0.147, 0, 0.0087], ["O", "4i", 0.2604, 0, 0.6405], ["O", "4i", 0.3673, 0, 0.3121]], "relaxed_in": "r²SCAN+U (U = 2.3 eV on Co and 1 eV on V)", "starting_structure": "a calculated one from the Alexandria database"}, "ground_state": {"method": "r²SCAN+U", "program": "dft", "energy_above_hull_meV_per_atom": 38, "magnetic_order": "none"}, "notes_on_the_results": {"notes": ["The conductivity would be 11% higher without four-phonon scattering, and 2% lower in the relaxation-time approximation.", "Our own correction for the longest sound waves, which phono3py's mesh samples poorly, gives 11% of the conductivity.", "The grains' walls are taken to scatter every phonon. The conductivity in grains includes 0.63 W/(m K) of tunnelling, which was calculated again with the walls' scattering added to the modes' widths. The values by axis within one grain include tunnelling.", "Tunnelling isn't calculated again for the mean values without four-phonon scattering and with one isotope of each element, but is held at 0.63 W/(m K).", "By the fitted force constants, the lowest optical mode at Γ is 144 cm⁻¹, moving the atoms mostly along b, with 87% of its kinetic energy on V and 11% on O; and the lowest mode of the waves that double the cell, at q = (0, 0, 1/2), is 83 cm⁻¹, moving the atoms mostly along a, with 38% of its kinetic energy on Co, 33% on O (12% on O1 and 11% on O4) and 28% on V. A mode can be low because its atoms are heavy, so these shares needn't show which atom is held most loosely.", "A separate calculation of its harmonic spectrum, by frozen waves, found no imaginary mode at its own wavevectors."]}, "run_times": {"this_property": ["Drawing of randomly displaced supercells: 2 s on 4 vCPUs (AMD EPYC).", "r²SCAN+U single point, 82 runs: from 7 s (36 atoms, 2×2×2 k-mesh) to 24 s (36 atoms, 18 k-points) on 4 vCPUs (AMD EPYC), summing to 16 min.", "r²SCAN+U single point, 40 runs (60 atoms): from 7 s (8 k-points) to 22 s (2×2×2 k-mesh) on 16 vCPUs (AMD EPYC), summing to 8.0 min.", "r²SCAN+U DFPT permittivity and Born charges with their ground state (12 atoms, 135 k-points, further k-points of its own for the field's response): 31 s on 16 vCPUs (AMD EPYC).", "phono3py and FourPhonon, phonon Boltzmann transport with three-phonon scattering and randomly sampled four-phonon processes, after a fit of force constants to given forces (12 atoms, 910 three-phonon q-points): 9.0 min on 16 vCPUs (AMD EPYC).", "Together these used 5.7 vCPU-hours."]}}